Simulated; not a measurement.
{"formula": "Ba2SmInS5", "space_group": "Cmc2_1", "property": "effective masses", "method": {"name": "r²SCAN+rVV10 without spin–orbit coupling or phonons, as the bare bands' conductivity masses, averaged over each edge's carriers at 300 K", "program": "Our DFT code and BoltzTraP2 26.3.1", "known_error": "We have no test with 4f electrons in the core, and in our tests against HSE06 with spin–orbit coupling, r²SCAN's mean masses were 8% off for the electrons of 12 semiconductors and 13% off for the holes of nine, which were mostly too light."}, "notes": ["A carrier's mass is the harmonic mean over directions.", "The distance to the next band is the least at one k-point, among the states within 0.1 eV of the edge.", "Spin–orbit coupling on its heavy atoms can change the masses markedly.", "Real 4f levels, which are left out, can lie within the gap, and then take the place of a band edge.", "The remaining notes are on the crystal's structure and ground state.", "Sm is calculated as trivalent, with its 4f electrons held in the core, so their moment and levels are left out. Its PAW file is pslibrary's, regenerated with an added f projector that was set by agreement with VASP.", "Sm's empty 4f level may really lie below the conduction band, and narrow the gap.", "The gap in r²SCAN+rVV10 is usually too narrow, unless a real 4f level lies inside it."], "structure": {"cell": {"a": 4.158, "b": 18.07, "c": 12.89}, "sites": [["Ba", "4a", 0, 0.114, 0], ["Ba", "4a", 0, 0.1329, 0.3706], ["Sm", "4a", 0, 0.2125, 0.6655], ["In", "4a", 0, 0.4528, 0.2414], ["S", "4a", 0, 0.0488, 0.6337], ["S", "4a", 0, 0.2891, 0.0241], ["S", "4a", 0, 0.3172, 0.3121], ["S", "4a", 0, 0.3605, 0.6825], ["S", "4a", 0, 0.4942, 0.9125]], "relaxed_in": "r²SCAN+rVV10", "starting_structure": "a calculated one from the Alexandria database"}, "values": {"electron_mass_mₑ": 0.34, "electron_masses_by_direction_mₑ": {"along a": 0.22, "along c": 0.39, "along b": 0.66}, "electron_density_of_states_mass_mₑ": 0.36, "effective_density_of_conduction_states_at_300_K_per_cm3": 5.4e+18, "conduction_bottom_at": "Γ", "distance_to_the_next_conduction_band_eV": 0.31, "hole_mass_mₑ": 1.2, "hole_masses_by_direction_mₑ": {"along b": 0.54, "along a": 3.1, "along c": 3.3}, "hole_density_of_states_mass_mₑ": 1.5, "effective_density_of_valence_states_at_300_K_per_cm3": 4.8e+19, "valence_top_at": "Γ", "distance_to_the_next_valence_band_eV": 0.0}, "ground_state": {"method": "r²SCAN+rVV10", "program": "our DFT code", "energy_above_hull_meV_per_atom": 7, "magnetic_order_without_4f_moments": "none"}, "run_times": {"this_property": ["Our DFT code, r²SCAN+rVV10 single point with band energies, 6 runs (18 atoms, 20 k-points): from 12 s (bands at 28 k-points) to 2.5 min (bands at 320 k-points) on 16 vCPUs (Intel Xeon), summing to 6.0 min.", "BoltzTraP2, band interpolation and Boltzmann transport (18 atoms, 8 bands, 357 irreducible k-points): 16 s on 4 vCPUs (AMD EPYC).", "Together these used 98 vCPU-minutes."]}}